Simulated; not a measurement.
{"formula": "Hf3NiRh2InAl2", "space_group": "Amm2", "property": "plasma frequency and Fermi velocity", "method": {"name": "r²SCAN", "program": "The DFT code and BoltzTraP2 26.3.1", "known_error": "In our tests on 28 metals, its plasma frequencies missed the measured ones by 13% in the median and were mostly too high, most of all in the magnets Fe and FeSn, at 1.7 and 2.6 times the measured."}, "notes": ["BoltzTraP2 interpolated the bands from 240 irreducible k-points. The sums over the Fermi surface are at 300 K, without spin–orbit coupling. The plasma frequency is Drude's, unscreened. All electrons are taken to have one mean free path λ, which isn't calculated. Correlations that make electrons heavier are left out."], "values": {"plasma_frequency_eV": 2.86, "rms_fermi_velocity_1e5_m_per_s": 3.33, "resistivity_times_mean_free_path_1e-16_ohm_m2": 23.4, "lowest_plasma_frequency_eV": 1.64, "highest_plasma_frequency_eV": 4.32, "resistivity_times_mean_free_path_along_best_axis_1e-16_ohm_m2": 11.9, "resistivity_times_mean_free_path_along_worst_axis_1e-16_ohm_m2": 46.1}, "structure": {"cell": {"a": 3.31, "b": 12.571, "c": 7.316}, "sites": [["Hf", "2a", 0, 0, 0], ["Hf", "4d", 0, 0.2043, 0.4112], ["Ni", "2a", 0, 0, 0.6304], ["Rh", "4e", 0.5, 0.1693, 0.1014], ["In", "2b", 0.5, 0, 0.3551], ["Al", "4e", 0.5, 0.1278, 0.7352]], "relaxed_in": "r²SCAN", "starting_structure": "a calculated one from the Open Quantum Materials Database"}, "ground_state": {"method": "r²SCAN", "program": "dft", "energy_above_hull_meV_per_atom": 11, "magnetic_order": "none"}, "notes_on_the_results": {"notes": ["The plasma frequency is 4.32 eV along a, 1.78 along c and 1.64 along b, with a root mean square of 2.86. On their own k-mesh, these sums have 0.48 states per eV and atom at the Fermi level.", "The resistivity times λ is 11.9 × 10⁻¹⁶ Ω m² along a, 44.5 along c and 46.1 along b, with a harmonic mean of 23.4."]}, "run_times": {"this_property": ["r²SCAN single point with band energies (9 atoms, 288 k-points, bands at 92 k-points): 34 s on 4 vCPUs (AMD EPYC).", "r²SCAN single point with band energies, 2 runs (9 atoms, 288 k-points): 20 s (bands at 240 k-points) and 27 s (bands at 320 k-points) on 16 vCPUs (AMD EPYC).", "BoltzTraP2, band interpolation and Boltzmann transport, 2 runs (9 atoms, 5 bands): 3 s (92 irreducible k-points) and 4 s (240 irreducible k-points) on 4 vCPUs (Intel Xeon).", "Together these used 15 vCPU-minutes."]}}